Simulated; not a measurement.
{"formula": "BaF4", "space_group": "P2_1/m", "property": "phonon spectrum", "method": {"name": "harmonic phonons by finite displacements in r²SCAN", "program": "The DFT code for the forces and phonopy 4.13 for the dynamical matrices, with our own scripts for the force constants, their interpolation and the sums", "known_error": "In our tests of r²SCAN on insulators without moments, the highest optical frequency at Γ, without any longitudinal shift, was typically 1.3% from the measured one (91 crystals) and the entropy at 298 K 1.2% (62), with nine in ten within about 6 and 4%, but one soft polar mode was 30% too low. Those tests had phonopy's usual interpolation, and not this one, which hasn't been tested against measurement. It's least sure for the softest sound waves, which it can make too stiff or too soft, and so for the displacements, above all in layers, chains or molecules."}, "notes": ["The force constants are from frozen waves at 10 distinct wavevectors, on a superlattice that is at least 13 Å across. 2 further waves were calculated apart, and the interpolation doesn't use them.", "The LO–TO splitting is from Born charges and ε∞ found by perturbation theory with r²SCAN.", "The sums over the modes are given whether or not the crystal survives to each temperature, and leave out anharmonicity and thermal expansion.", "An instability between the calculated wavevectors could be missed, as could a weak one to a uniform strain.", "The Debye temperature is that of a Debye spectrum with the same mean frequency, and can lie far from the usual one, which rests on the sound waves.", "Wavevectors q are in the reciprocal axes of the conventional cell.", "The remaining notes are on the crystal's structure and ground state.", "The gap of a halide in r²SCAN is typically 25 to 35% too narrow, by our tests."], "caution": "Some of these results are doubtful; see the notes after them.", "structure": {"cell": {"a": 4.569, "b": 4.696, "c": 6.552, "beta": 92.22}, "sites": [["Ba", "2e", 0.2491, 0.25, 0.2516], ["F", "2e", 0.1072, 0.25, 0.6792], ["F", "2e", 0.3976, 0.25, 0.8244], ["F", "2e", 0.7352, 0.25, 0.4928], ["F", "2e", 0.7657, 0.25, 0.0082]], "relaxed_in": "r²SCAN", "starting_structure": "a calculated one from the Open Quantum Materials Database"}, "values": {"has_imaginary_modes": null, "highest_frequency_cm-1": 598, "optical_frequencies_at_gamma_cm-1": [8, 62, 85, 118, 119, 121, 125, 136, 147, 151, 199, 201, 201, 201, 213, 236, 236, 236, 266, 316, 319, 321, 321, 327, 344, 511, 566], "frequencies_at_zone_boundary_cm-1": {"q = (1/2, 1/2, 0)": [8, 8, 62, 62, 85, 85, 120, 120, 125, 125, 147, 147, 151, 151, 200, 200, 213, 213, 236, 236, 266, 266, 319, 319, 327, 327, 344, 344, 566, 566], "q = (1/2, 1/2, 1/2)": [34, 34, 82, 82, 95, 95, 120, 120, 123, 123, 148, 148, 164, 164, 187, 187, 212, 212, 233, 233, 282, 282, 310, 310, 330, 330, 340, 340, 559, 559], "q = (0, 1/2, 0)": [35, 35, 65, 65, 109, 109, 111, 111, 131, 131, 160, 160, 167, 167, 216, 216, 222, 222, 235, 235, 244, 244, 316, 316, 327, 327, 330, 330, 535, 535], "q = (0, 0, 1/2)": [38, 40, 58, 58, 91, 92, 118, 120, 122, 122, 141, 142, 176, 176, 186, 187, 230, 230, 235, 236, 296, 303, 321, 321, 333, 335, 342, 346, 532, 535], "q = (1/2, 0, 0)": [64, 65, 68, 69, 85, 87, 116, 117, 123, 124, 140, 142, 167, 170, 173, 174, 225, 226, 232, 232, 251, 256, 324, 328, 333, 334, 337, 338, 570, 573], "q = (1/2, 0, 1/2)": [68, 69, 69, 79, 104, 116, 117, 118, 120, 134, 135, 147, 147, 172, 173, 188, 197, 228, 228, 243, 249, 306, 306, 314, 321, 331, 342, 342, 524, 598], "q = (0, 1/2, 1/2)": [69, 69, 79, 79, 116, 116, 116, 116, 118, 118, 172, 172, 173, 173, 188, 188, 197, 197, 249, 249, 304, 304, 311, 311, 321, 321, 331, 331, 524, 524]}, "dispersion_cm-1": {"(ζ, 0, 0)": {"ζ = 0": [0, 0, 0, 8, 62, 85, 118, 121, 123, 125, 140, 147, 151, 200, 201, 201, 213, 235, 236, 236, 266, 316, 319, 321, 321, 327, 344, 391, 511, 566], "ζ = 1/4*": [39, 39, 43, 67, 82, 95, 111, 114, 119, 124, 127, 149, 156, 178, 187, 194, 220, 230, 233, 235, 271, 298, 307, 325, 330, 331, 341, 367, 535, 573], "ζ = 1/2": [64, 65, 68, 69, 85, 87, 116, 117, 123, 124, 140, 142, 167, 170, 173, 174, 225, 226, 232, 232, 251, 256, 324, 328, 333, 334, 337, 338, 570, 573]}, "(0, ζ, 0)": {"ζ = 0": [0, 0, 0, 8, 62, 85, 119, 120, 125, 136, 147, 151, 199, 201, 201, 201, 213, 225, 235, 236, 263, 266, 316, 319, 321, 321, 327, 344, 511, 566], "ζ = 1/4*": [18, 24, 40, 71, 73, 91, 114, 115, 134, 134, 156, 161, 183, 185, 194, 212, 217, 229, 237, 240, 248, 257, 317, 318, 323, 325, 327, 340, 517, 555], "ζ = 1/2": [35, 35, 65, 65, 109, 109, 111, 111, 131, 131, 160, 160, 167, 167, 216, 216, 222, 222, 235, 235, 244, 244, 316, 316, 327, 327, 330, 330, 535, 535]}, "(0, 0, ζ)": {"ζ = 0": [0, 0, 0, 8, 62, 85, 118, 121, 125, 129, 144, 147, 151, 200, 201, 201, 213, 235, 236, 236, 266, 316, 319, 321, 321, 327, 344, 364, 511, 566], "ζ = 1/4*": [19, 31, 46, 53, 55, 88, 118, 121, 128, 133, 136, 151, 157, 188, 194, 196, 222, 235, 236, 236, 275, 312, 320, 321, 325, 332, 341, 359, 517, 555], "ζ = 1/2": [38, 40, 58, 58, 91, 92, 118, 120, 122, 122, 141, 142, 176, 176, 186, 187, 230, 230, 235, 236, 296, 303, 321, 321, 333, 335, 342, 346, 532, 535]}}, "density_of_states": {"bin_width_cm-1": 40, "percent_of_modes": [3, 11, 12, 15, 12, 13, 5, 7, 15, 0, 0, 0, 0, 4, 2]}, "mean_frequency_cm-1": 215, "mean_frequency_by_element_cm-1": {"Ba": 86, "F": 247}, "debye_temperature_of_the_mean_frequency_K": 412, "widest_gap_cm-1": 109, "branch_groups": [{"branches": 28, "range_cm-1": [0, 402], "kinetic_energy_percent": {"F": 79, "Ba": 21}}, {"branches": 2, "range_cm-1": [511, 598], "kinetic_energy_percent": {"F": 100}}], "zero_point_energy_meV_per_atom": 39.9, "vibrational_free_energy_meV_per_atom": {"50 K": 39, "100 K": 36, "200 K": 19, "298 K": -8, "600 K": -132, "1000 K": -354}, "vibrational_entropy_J_per_K_mol_atoms": {"50 K": 3.6, "100 K": 10.2, "200 K": 21.9, "298 K": 30.4, "600 K": 46.8, "1000 K": 59.4}, "isochoric_heat_capacity_J_per_K_mol_atoms": {"50 K": 6.2, "100 K": 13.3, "200 K": 20.0, "298 K": 22.4, "600 K": 24.2, "1000 K": 24.7}, "isochoric_specific_heat_at_298_K_J_per_g_K": 0.524, "mean_on_site_force_constant_N_per_m": {"Ba": 79, "F": 85}, "rms_displacement_along_one_axis_at_298_K_Å": null, "rms_displacement_along_one_axis_at_0_K_Å": null, "rms_displacement_by_axis_at_298_K_Å": null}, "ground_state": {"method": "r²SCAN", "program": "dft", "energy_above_hull_meV_per_atom": 12, "magnetic_order": "none"}, "notes_on_the_results": {"notes": ["For the interpolation, each force constant, apart from the dipoles' part, which is summed by Ewald's method, is shared among its pair's periodic images, with weights that fall as the seventh power of their distance, and the shares are then adjusted to meet Born and Huang's conditions of rotational invariance and zero stress. That leaves the modes at the superlattice's own wavevectors as they were calculated.", "Calculated apart, the lowest mode is 34 cm⁻¹ at q = (1/4, 1/4, 0), where the interpolation gives 26, and 19 cm⁻¹ at q = (0, 1/5, 0), where the interpolation gives 13.", "The mode of 8 cm⁻¹ at q = (1/2, 1/2, 0) is within the calculation's noise of zero, and so might be imaginary.", "The optical frequencies at Γ are without the shift of the longitudinal modes, which takes none above the highest.", "The zone's boundary is listed only where a wave doubles the cell. The softest mode there has 67% of its kinetic energy on Ba and 33% on F. F moves furthest.", "A mode at Γ or on the zone's boundary is too soft, beside the calculation's noise, to be sure of its frequency or that it's real, so the displacements are unsettled and may be far off, and the sums at 50 to 200 K are less sure than the rest.", "The dispersion's lines are in the reciprocal axes of the conventional cell, and run from Γ up to the wave that doubles the primitive cell. A point with * is interpolated, which is least sure for the lowest branches, and can make a real mode imaginary, or an imaginary one real. At ζ = 0 the longitudinal modes have their shift for that direction.", "The remaining notes are on the crystal's structure and ground state.", "The crystal's structure is within 0.1 Å of space group R-3m.", "The crystal's relaxation began in space group P-1 with 10 atoms in the primitive cell, and ended within 0.03 Å of the higher symmetry of space group P2_1/m."]}, "run_times": {"this_property": ["r²SCAN single point, 47 runs (10 atoms): from 10 s to 26 s (both of those: 180 k-points) on 4 vCPUs (AMD EPYC), summing to 14 min.", "r²SCAN single point, 218 runs: from 7 s (20 atoms, 96 k-points) to 38 s (60 atoms, 36 k-points) on 16 vCPUs (AMD EPYC), summing to 65 min.", "r²SCAN DFPT permittivity and Born charges with their ground state (10 atoms, 96 k-points, further k-points of its own for the field's response): 21 s on 16 vCPUs (AMD EPYC).", "phonopy, phonon spectrum and thermal properties from given force constants, 2 runs (10 atoms): 3 to 4 s each on 4 vCPUs (Intel Xeon).", "phonopy, phonon spectrum and thermal properties from given force constants (10 atoms): 18 s on 1 vCPU (Intel Xeon).", "phonopy, phonon density of states from given force constants (10 atoms): 6 s on 1 vCPU (Intel Xeon).", "phonopy, phonon dispersion from given force constants (10 atoms): 1 s on 1 vCPU (Intel Xeon).", "Together these used 18 vCPU-hours."]}}